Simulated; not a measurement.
{"formula": "ThGeI6", "space_group": "P-31m", "property": "band gap", "method": {"name": "HSE06, without phonons or spin–orbit coupling, but for the values that name the coupling", "program": "dft", "known_error": "In our tests on 31 oxides and halides of Zn, Cd, Ga, In, Ge, Sn or Sb, HSE06's gap was nearly always narrower than the measured one, by 0.55 eV on average."}, "notes": ["HSE06's band edges were sought on its k-mesh, at points where the ground state's bands lie at or near their edges, and where its own levels pointed to a narrower gap. So a place that symmetry doesn't fix is usually taken from those bands, and is only rough.", "The change that spin–orbit coupling makes to the gap is from HSE06 made self-consistent with it.", "Coordinates of k are in the reciprocal axes of the conventional cell."], "values": {"band_gap_eV": 2.86, "gap_type": "indirect", "valence_top_at": "A", "conduction_bottom_at": "near k = (0.65, −0.32, 0.18)", "least_direct_gap_eV": 2.91, "least_direct_gap_at": "A", "band_gap_with_spin_orbit_eV": 2.77, "gap_type_with_spin_orbit": "indirect, but nearly direct", "least_direct_gap_with_spin_orbit_eV": 2.8}, "structure": {"cell": {"a": 7.344, "c": 7.415}, "sites": [["Th", "1a", 0, 0, 0], ["Ge", "1b", 0, 0, 0.5], ["I", "6k", 0.3302, 0, 0.2554]], "relaxed_in": "r²SCAN+rVV10", "starting_structure": "a calculated one from the Alexandria database"}, "ground_state": {"method": "r²SCAN+rVV10", "program": "dft", "energy_above_hull_meV_per_atom": 52, "band_gap_eV": 2.29, "band_gap_with_spin_orbit_eV": 2.24, "magnetic_order": "none"}, "notes_on_the_results": {"notes": ["The remaining notes are on the crystal's structure and ground state.", "The crystal's relaxation began in space group C2/m with 8 atoms in the primitive cell, and ended within 0.03 Å of the higher symmetry of space group P-31m."]}, "run_times": {"this_property": ["HSE06 single point with band energies, 2 runs (8 atoms): 20 s (12 k-points, bands at 3 k-points) and 37 s (3×3×3 k-mesh, bands at 8 k-points) on 16 vCPUs (Intel Xeon).", "HSE06+SOC single point with band energies (8 atoms, 12 k-points, bands at 3 k-points): 4.1 min on 16 vCPUs (Intel Xeon).", "Together these used 81 vCPU-minutes."]}}